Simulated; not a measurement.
{"formula": "LaMnFeGe2", "space_group": "I-4m2", "property": "magnetocrystalline anisotropy and orbital moments", "method": {"name": "r²SCAN with spin–orbit coupling, in the projected form, by second variation, summed by tetrahedra, without the spins' canting", "program": "dft", "known_error": "On 20 ferromagnetic metals in our tests, given their measured structures and orders, it had the measured easy direction for 16 and the anisotropy constant within a factor of two for 10, but another order can reverse its sign. r²SCAN has no unique form for spins that can tilt. On 60 random magnets with small cells, in the DFT code but with smearing, older PAW data and coarser k-meshes, the spin–orbit part in its multicollinear form, which we trust less, differed from the projected form's by a median of 21%, and had the other sign for 6."}, "notes": ["These values belong to the calculated collinear order, which may well not be the real one, and another order would have others.", "The anisotropy is for 0 K, and includes the dipolar energy. We haven't tested the orbital moments against measurements.", "The remaining notes are on the crystal's structure and ground state.", "r²SCAN puts the magnetic metals Cr, Fe and Co too low in energy beside many of their compounds, so one that has been made can seem unstable, most of all where that element is among its competing phases.", "r²SCAN can give a metal moments that are too large, or that the real one lacks, and can choose the wrong order."], "caution": "The crystal's structure or ground state is in some doubt; see the notes after the results.", "values": {"anisotropy_constant_MJ_per_m3": 0.3, "anisotropy_energy_meV_per_magnetic_atom": 0.087, "easy_axis": "b", "hard_axis": "[1 0 0.14]", "direction_is_clear_of_the_k_point_error": true, "orbital_moments_μB": {"spins along b": {"Mn": 0.01, "Fe": 0.07}, "spins along [−0.94 0 1]": {"Mn": 0.016, "Fe": 0.075}}}, "structure": {"cell": {"a": 4.169, "c": 10.887}, "sites": [["La", "2a", 0, 0, 0], ["Mn", "2c", 0, 0.5, 0.25], ["Fe", "2d", 0, 0.5, 0.75], ["Ge", "4e", 0, 0, 0.3784]], "relaxed_in": "r²SCAN", "starting_structure": "a calculated one from the Materials Project"}, "ground_state": {"method": "r²SCAN", "program": "dft", "energy_above_hull_meV_per_atom": 37, "magnetic_order": "antiferromagnetic"}, "notes_on_the_results": {"notes": ["In the calculated order, spins are opposed in half of the Fe–Mn pairs at 2.95 Å and in half of the Fe–Fe pairs at 4.17 Å. The real crystal's pattern can be another.", "Spin–orbit coupling is added to the collinear state by second variation. In r²SCAN the spin moments within atomic spheres are La ±0.03; Mn ±3.56; Fe ±2.77; Ge ±0.04 and 0.00 μB. The magnetic atoms are taken to be those of Mn and Fe.", "The easiest direction is b. Spins along [−0.94 0 1] cost 0.087 meV per magnetic atom more, and along [1 0 0.14], the hardest, 0.171. The barrier between the first two is K = 0.295 MJ/m³, to within about 0.009 from the k-points and how they are summed. The order has less symmetry than the crystal, and this is for the domain whose spins are reversed by the shortest step along a and kept by that along b.", "In meV per magnetic atom, the energy along [−0.94 0 1] less that along b is made of +0.060 from spin–orbit coupling in second variation with smearing, +0.005 from removing the smearing and +0.022 from the dipolar fields between the atoms (without a sample's shape). Half the change in each element's spin–orbit energy is La +0.033, Mn −0.012, Fe +0.006, Ge +0.033. That splits what two elements cause together equally between them, and would add up to the first part if second order were exact.", "Orbital moments are means over a site's atoms, projected on orthogonalised (Löwdin) atomic orbitals, in second variation, and positive where parallel to the atom's spin.", "The dipolar part is summed over the spin density of the run without spin–orbit coupling. It leaves out each atom's field on itself, taking an atom to be all the points that lie nearest to it. With touching spheres as the atoms, it would be +0.021 meV per magnetic atom, in place of +0.022.", "In its projected form, r²SCAN sees the spin density only along the direction that is being tested, so a tilt of the spins away from that direction has no exchange field. Symmetry lets the spins cant when they lie along some of these directions. The projected form leaves out the energy of that canting, which can exceed the whole anisotropy, and reverse its sign.", "The finest k-mesh has 1,920 points. The directions' energies are summed on it by tetrahedra, which have no smearing but converge more slowly with the k-mesh. The density, the spin and orbital moments and the elements' shares have a Gaussian smearing of 0.1 eV. The PAW data and the cutoff, of 561 eV, are the defaults of the DFT code.", "The remaining notes are on the crystal's structure and ground state.", "In its magnetic order, a distortion strains the crystal by up to 1.2% and shifts atoms by up to 0.06 Å, which is averaged out in the structure that is given."]}, "run_times": {"this_property": ["r²SCAN single point (10 atoms, 240 k-points, spin-polarised): 29 s on 8 vCPUs (Intel Xeon).", "NumPy and SciPy, dipolar sum over the spin density: 3 s on 8 vCPUs (Intel Xeon).", "r²SCAN single point with force-theorem magnetic anisotropy, continued from the converged state (10 atoms, 240 k-points, 1,920-point k-mesh for the non-self-consistent bands, spin-polarised): 8.6 min on 8 vCPUs (Intel Xeon).", "Together these used 73 vCPU-minutes."]}}